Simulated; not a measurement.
{"formula": "Ti2CuSi2", "space_group": "C2/m", "property": "plasma frequency and Fermi velocity", "method": {"name": "r²SCAN", "program": "The DFT code and BoltzTraP2 26.3.1", "known_error": "In our tests on 28 metals, its plasma frequencies missed the measured ones by 13% in the median and were mostly too high, most of all in the magnets Fe and FeSn, at 1.7 and 2.6 times the measured."}, "notes": ["BoltzTraP2 interpolated the bands from 1130 irreducible k-points. The sums over the Fermi surface are at 300 K, without spin–orbit coupling. The plasma frequency is Drude's, unscreened. All electrons are taken to have one mean free path λ, which isn't calculated. Correlations that make electrons heavier are left out."], "values": {"plasma_frequency_eV": 2.99, "rms_fermi_velocity_1e5_m_per_s": 3.1, "resistivity_times_mean_free_path_1e-16_ohm_m2": 17.9, "lowest_plasma_frequency_eV": 2.71, "highest_plasma_frequency_eV": 3.33, "resistivity_times_mean_free_path_along_best_axis_1e-16_ohm_m2": 15.1, "resistivity_times_mean_free_path_along_worst_axis_1e-16_ohm_m2": 20.1}, "structure": {"cell": {"a": 9.541, "b": 3.693, "c": 9.046, "beta": 117.41}, "sites": [["Ti", "4i", 0.0102, 0, 0.1772], ["Ti", "4i", 0.1909, 0, 0.6033], ["Cu", "4i", 0.2907, 0, 0.1543], ["Si", "4i", 0.3612, 0, 0.9317], ["Si", "4i", 0.4678, 0, 0.6108]], "relaxed_in": "r²SCAN", "starting_structure": "a calculated one from the Alexandria database"}, "ground_state": {"method": "r²SCAN", "program": "dft", "energy_above_hull_meV_per_atom": 33, "magnetic_order": "none"}, "notes_on_the_results": {"notes": ["The plasma frequency is 3.33 eV at 10° from [10−1], 2.90 at 6° from [101] and 2.71 along b, with a root mean square of 2.99. On their own k-mesh, these sums have 0.51 states per eV and atom at the Fermi level.", "The resistivity times λ is 15.1 × 10⁻¹⁶ Ω m² at 6° from [10−1], 19.2 at 3° from [101] and 20.1 along b, with a harmonic mean of 17.9."]}, "run_times": {"this_property": ["r²SCAN single point with band energies, 5 runs (10 atoms, 384 k-points): from 11 s (bands at 148 k-points) to 27 s (bands at 1,130 k-points) on 16 vCPUs (AMD EPYC), summing to 91 s.", "BoltzTraP2, band interpolation and Boltzmann transport, 3 runs (10 atoms, 6 bands): from 4 s (148 irreducible k-points) to 9 s (1,130 irreducible k-points) on 4 vCPUs (AMD EPYC), summing to 17 s.", "Together these used 25 vCPU-minutes."]}}